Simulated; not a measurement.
{"formula": "TiAu8Al2", "space_group": "C2/m", "property": "electric field gradients and quadrupole couplings", "method": {"name": "r²SCAN", "program": "dft", "known_error": "These runs use the DFT code's usual PAW data, as the ground state did."}, "notes": ["The gradients are for atoms at rest. Vzz is the tensor's principal value of largest size. A coupling is the size of eQVzz/h, for the isotope's tabulated quadrupole moment Q (Stone, IAEA, INDC(NDS)-0833, 2021). A site's number counts its element's sites in the structure's order.", "Spin–orbit coupling is left out, which can move the gradients at and beside Au. In our tests it moved some heavy elements' by next to nothing, and Bi's in Bi₂Se₃ by over half.", "The gradients are those of the magnetic state, whose order, uneven filling of the orbitals or slight distortion can give a site a gradient or an asymmetry that the structure's symmetry forbids. Where it makes a site's atoms differ, the largest is given. An NQR line leaves out the hyperfine field of that order, which would split it.", "The remaining notes are on the crystal's structure and ground state.", "r²SCAN can give a metal moments that are too large, or that the real one lacks, and can choose the wrong order."], "caution": "Some of these results are doubtful; see the notes after them.", "values": {"sites": {"Ti": {"Vzz_1e21_V_per_m2": 2.95, "asymmetry": 0.23, "isotope": "49Ti", "quadrupole_coupling_size_MHz": 17.6, "highest_NQR_line_MHz": 3.75}, "Au1": {"Vzz_1e21_V_per_m2": 12.1, "asymmetry": 0.77, "Vzz_axis": "at 67° to its shortest bond (to Al)", "isotope": "197Au", "quadrupole_coupling_size_MHz": 161, "highest_NQR_line_MHz": 87.8}, "Au2": {"Vzz_1e21_V_per_m2": -13.2, "asymmetry": 0.26, "Vzz_axis": "at 36° to its shortest bond (to Al)", "isotope": "197Au", "quadrupole_coupling_size_MHz": 175, "highest_NQR_line_MHz": 88.3}, "Au3": {"Vzz_1e21_V_per_m2": -12.5, "asymmetry": 0.77, "Vzz_axis": "at 89° to its shortest bond (to Al)", "isotope": "197Au", "quadrupole_coupling_size_MHz": 166, "highest_NQR_line_MHz": 90.6}, "Al": {"Vzz_1e21_V_per_m2": -2.04, "asymmetry": 0.14, "isotope": "27Al", "quadrupole_coupling_size_MHz": 7.23, "highest_NQR_line_MHz": 2.16}}}, "structure": {"cell": {"a": 8.261, "b": 10.868, "c": 4.401, "beta": 101.91}, "sites": [["Ti", "2a", 0, 0, 0], ["Au", "4g", 0, 0.2505, 0], ["Au", "4i", 0.3375, 0, 0.0672], ["Au", "8j", 0.176, 0.1321, 0.5417], ["Al", "4h", 0, 0.3636, 0.5]], "relaxed_in": "r²SCAN", "starting_structure": "a calculated one from the Alexandria database"}, "ground_state": {"method": "r²SCAN", "program": "dft", "energy_above_hull_meV_per_atom": 89, "magnetic_order": "antiferromagnetic"}, "notes_on_the_results": {"notes": ["By Löwdin's projections in the DFT code, Au1's d orbitals hold 9.66 electrons, and dxy + dx²−y² − (dxz + dyz)/2 − dz² is −0.10, with z along the axis of Vzz; Au2's d orbitals hold 9.64 electrons, and dxy + dx²−y² − (dxz + dyz)/2 − dz² is +0.07, with z along the axis of Vzz; Au3's d orbitals hold 9.68 electrons, and dxy + dx²−y² − (dxz + dyz)/2 − dz² is +0.01, with z along the axis of Vzz. These counts move charge from anions to cations, so they compare only between sites with like neighbours, and to about 0.03 electron. A positive imbalance makes Vzz more positive, but uneven p orbitals, which aren't counted, often outweigh it.", "The gradient at Au1, Au2 and Au3 is less sure than the known error says. Those of linear gold(I) were 11 to 38% too small, and those of square-planar gold(III) up to 1.9 mm/s off, most of all where the measured one is near zero.", "At Ti and Al, a coarser mesh of k-points may change the gradient by up to a quarter, or by 0.04 × 10²¹ V/m² where it is small."]}, "run_times": {"this_property": ["r²SCAN single point with electric field gradients (22 atoms, 520 k-points, spin-polarised): 8.8 min on 16 vCPUs (Intel Xeon).", "r²SCAN single point with electric field gradients on a coarser k-mesh as a check (22 atoms, 240 k-points, spin-polarised): 2.9 min on 16 vCPUs (Intel Xeon).", "r²SCAN single point (22 atoms, 240 k-points, spin-polarised): 58 s on 16 vCPUs (AMD EPYC).", "Together these used 3.4 vCPU-hours."]}}